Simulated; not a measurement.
{"formula": "K3V3O8", "space_group": "P-3m1", "property": "lattice thermal conductivity", "of": {"temperature_K": 300}, "method": {"name": "harmonic phonons by finite displacements in r²SCAN+U", "program": "Our DFT code for the forces and phonopy 4.13 for the interpolation, with our own scripts for the force constants and sums", "known_error": "In our tests of r²SCAN, 11 of 136 crystals with a measured structure had an imaginary mode, and in 7 crystals whose lowest mode was at 20i to 73i cm⁻¹, VASP's lay within 9 cm⁻¹ of it."}, "notes": ["Its magnetic state has less symmetry than its space group, as has any distortion that comes with it, which can split modes, and where it makes two kinds of one named point, the softer is listed.", "The remaining notes are on the crystal's structure and ground state.", "The measured crystal that matches it was made under high pressure, and may be only metastable at normal pressure.", "In our tests on oxides, the gap in r²SCAN with a U missed measured ones by 0.5 eV on average, and was about as often too wide as too narrow.", "r²SCAN+U can choose the wrong magnetic order, or give one to a crystal that really has none."], "structure": {"cell": {"a": 5.641, "c": 7.375}, "sites": [["K", "1a", 0, 0, 0], ["K", "2d", "1/3", "2/3", 0.3152], ["V", "1b", 0, 0, 0.5], ["V", "2d", "1/3", "2/3", 0.743], ["O", "2d", "1/3", "2/3", 0.9662], ["O", "6i", 0.1667, 0.8333, 0.6608]], "relaxed_in": "r²SCAN+U (U = 1 eV on V)", "starting_structure": "a measured one from the Crystallography Open Database"}, "values": {"conductivity_W_per_m_K": null}, "ground_state": {"method": "r²SCAN+U", "program": "our DFT code", "energy_above_hull_meV_per_atom": 0, "magnetic_order": "antiferromagnetic"}, "notes_on_the_results": {"notes": ["No conductivity was calculated, since the Boltzmann equation needs every phonon to be real.", "There are imaginary modes at 1 of the 6 wavevectors that were calculated. The lowest calculated mode is 19i cm⁻¹ at A. It has 55% of its kinetic energy on O and 41% on K, and moves the atoms mostly perpendicular to c. K moves furthest. So the crystal would probably distort at 0 K, unless zero-point motion prevents it. Heat can make such a structure stable, which harmonic phonons can't show. The interpolation between the waves goes down to 36i cm⁻¹, which may be its own error."]}, "run_times": {"this_property": ["Our DFT code, r²SCAN+U single point, 117 runs (spin-polarised): from 26 s (28 atoms, 72 k-points) to 1.9 min (56 atoms, 36 k-points) on 16 vCPUs (AMD EPYC), summing to 2.4 h.", "Our DFT code, PBEsol+U single point, 3 runs (28 atoms, spin-polarised): from 19 s (24 k-points) to 33 s (108 k-points) on 4 vCPUs, summing to 79 s.", "Our DFT code, PBEsol+U search for the lowest filling of the orbitals (28 atoms, 9 k-points, spin-polarised, light settings): 2.1 min on 4 vCPUs (Intel Xeon Platinum 8375C).", "Our DFT code, PBEsol+U relaxation (28 atoms, 24 k-points, spin-polarised, 5 steps): 1.9 min on 4 vCPUs (AMD EPYC 7571).", "Our DFT code, PBEsol+U single point with band energies, 3 runs (28 atoms, 108 k-points, spin-polarised): from 50 s (bands at 50 k-points) to 1.9 min (bands at 76 k-points) on 4 vCPUs (Intel Xeon), summing to 4.0 min.", "Our DFT code, PBEsol+U DFPT permittivity and Born charges with their ground state (28 atoms, 72 k-points, 288-point k-mesh for the field's response in a reduced basis, spin-polarised): 5.8 min on 32 vCPUs (AMD EPYC).", "phonopy, phonon spectrum and thermal properties from given force constants (14 atoms): 20 s on 4 vCPUs (Intel Xeon).", "phonopy, phonon density of states from given force constants (14 atoms): 8 s on 4 vCPUs (Intel Xeon).", "Together these used 43 vCPU-hours."]}}